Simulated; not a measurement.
{"material": "amorphous HfO₂", "defect": "Cl in place of O", "method": "These results are calculated by density functional theory, in the hybrid HSE06 unless a key names another functional. The film is modelled by 6 periodic cells, with no surface, which were chosen from 12 for a low energy and a wide gap. First the learned potential PET-MAD-S 1.6 quenched them from the melt at about 70 K/ps, with springs to keep hot anions from pairing. r²SCAN then aged each by keeping whichever of over 100 local disturbances lowered it, and r²SCAN+rVV10 relaxed it to zero stress. Plain r²SCAN then relaxed its atoms once more. Each site is a random O atom of a cell. The film only relaxes about the defect, and isn't melted or annealed with it, so an impurity that was there during growth may be bonded otherwise. Our plane-wave PAW DFT code relaxed each charge at fixed volume and spin, first in r²SCAN (500 eV) from distorted starts and from the neighbouring charges' structures, and then in HSE06 (450 eV) from the best of those, at Γ. Spin–orbit coupling and zero-point motion are left out. Charged cells have Kumagai and Oba's correction, and vertical levels that of Gake et al., both in our own code, with the film's dielectric constants from perturbation theory in r²SCAN, at Γ in one to three of its cells.", "known_error": "In our tests, mostly on vacancies, H and main-group guests in oxides and nitrides, a site's thermodynamic level in HSE06 moved by 0.05 eV in VASP at the same structures (root mean square), by 0.2 in a cell four times as large, and by 0.2 with 60% more starts, which moved a mean of six sites by 0.1. Most hardly moved, and a few by 1 eV or more. Those starts moved HSE06's vertical levels by 0.4 eV, and formation energies in both HSE06 and r²SCAN by 0.2, apart from two sites in Si₃N₄. Where we compared them, HSE06's gaps of such cells lay from about 1.5 eV under measured ones (SiO₂ and AlN) to about 1 over (Nb₂O₅), so whether a level near an edge is in a real film's gap isn't settled.", "check_against_measurements": "In HSE06, eleven vertical levels in amorphous oxides were 0.9 eV from measured absorption, photoemission and detrapping energies (root mean square), which misses our bar of 0.6, though an absorption also has the attraction that these leave out. The error in a change was 1.2 eV, against 2.1 for predicting none. HSE06's thermodynamic levels in two silicate glasses failed against redox potentials in melts: under 80% of pairs were in order, and changes were worse than predicting none. A melt compensates each charge and these cells don't, and the errors follow the defect's charge, by about 1 eV for each unit.", "definitions": "A level is the Fermi level at which two relaxed charges are equal in energy, whatever barrier lies between them. A vertical level keeps the atoms of its first charge, and has no attraction between electron and hole. Each method's edges are its own highest filled and lowest empty levels of the same cell with nothing added. They can be tail states, and they and the film's own traps can lie on the miscoordinated atoms that a fast quench leaves. U is the level at which a charge gains an electron less that at which it loses one. It is given only at sites where every carrier is on or beside the defect, so its mean needn't be the difference of the mean levels. A carrier counts as spread if under about half of it lies in a sphere of 15 atoms' volume. So small a cell can't hold a shallow, hydrogen-like state. A state with no unpaired electron is spin-restricted. Each method has its own state of each charge, which is the lowest that it found, except that one with a spread carrier has to be 0.7 eV lower to count, and one with a carrier trapped elsewhere 0.5 eV. Charges that weren't tried can be lower, as the film itself can trap further carriers. A bond is any contact within 0.45 Å of the covalent radii's sum that no third atom bridges at over 80°. Formation energies have the Fermi level at the method's own valence edge, and exchange atoms with Cl₂ molecules and O₂ molecules. They leave out what the glass itself gained, where undoing the defect shows a gain. An atom's spin or share is that in its Voronoi cell.", "charges_tried": ["+1", "0", "−1"], "site": "2 of 6", "place_angstrom": [3.57, 8.38, 7.98], "bonds_of_the_O_that_was_there_in_r2scan": "Hf at 2.03, Hf at 2.14, Hf at 2.21, Hf at 2.46 Å", "the_host_cells_atoms_by_number_of_bonds_in_r2scan": {"Hf": {"6": 9, "7": 20, "8": 6, "9": 1}, "O": {"2": 1, "3": 37, "4": 32, "5": 2}}, "structure_before_relaxing_made_from_the_r2scan_host": {"lattice_angstrom": [[10.716, 0.198, -0.135], [0.195, 10.856, 0.181], [-0.131, 0.181, 10.721]], "positions_angstrom": {"Hf1": [1.67, 3.96, 5.41], "Hf2": [6.84, 9.04, 3.73], "Hf3": [1.4, 0.49, 5.13], "Hf4": [10.37, 1.7, 2.47], "Hf5": [6.75, 5.89, 2.44], "Hf6": [5.94, 1.47, 8.75], "Hf7": [9.3, 11.17, 10.78], "Hf8": [10.06, 5.91, 7.61], "Hf9": [9.34, 3.9, 4.69], "Hf10": [2.89, 4.46, 9.14], "Hf11": [5.9, 4.32, 7.35], "Hf12": [5.94, 4.17, 10.67], "Hf13": [2.96, 1.64, 7.52], "Hf14": [10.06, 9.2, 4.92], "Hf15": [5.26, 6.97, 9.06], "Hf16": [3.14, 9.58, 9.57], "Hf17": [7.66, 6.71, 5.67], "Hf18": [6.6, 9.41, 0.5], "Hf19": [2.44, 4.19, 1.81], "Hf20": [4.82, 9.37, 6.46], "Hf21": [9.97, 4.2, 0.06], "Hf22": [1.61, 8.99, 2.24], "Hf23": [10.19, 6.52, 2.88], "Hf24": [7.77, 9.19, 8.01], "Hf25": [6.88, 1.93, 2.2], "Hf26": [0.23, 10.12, 8.13], "Hf27": [4.4, 6.13, 4.87], "Hf28": [4.11, 7.13, 1.28], "Hf29": [2.0, 7.46, 6.84], "Hf30": [1.72, 1.21, 0.14], "Hf31": [8.98, 7.84, 10.76], "Hf32": [9.47, 2.66, 7.6], "Hf33": [4.57, 2.64, 4.63], "Hf34": [1.31, 6.86, 10.36], "Hf35": [4.22, 10.75, 2.73], "Hf36": [7.54, 0.67, 5.51], "O37": [5.91, 6.32, 6.53], "O38": [1.08, 9.46, 6.24], "O39": [8.3, 10.36, 4.19], "O40": [10.89, 7.74, 1.1], "O41": [1.42, 5.94, 8.25], "O42": [3.9, 3.96, 0.49], "O43": [8.36, 4.91, 6.44], "O44": [4.77, 8.72, 10.52], "O45": [1.63, 2.27, 1.87], "O46": [2.92, 12.92, 5.52], "O47": [9.86, 4.17, 8.78], "O48": [5.77, 6.01, 0.48], "O49": [3.08, 4.05, 3.8], "O50": [10.38, 2.18, 0.23], "O51": [2.34, 2.45, 9.4], "O52": [8.77, 2.79, 3.06], "O53": [10.02, 6.48, 9.68], "O54": [5.26, 10.09, 4.49], "O55": [4.22, 5.5, 7.98], "O56": [8.57, 6.46, 1.55], "O57": [6.48, 1.84, 4.32], "O58": [6.67, 10.97, 7.29], "O59": [7.33, 10.84, 9.79], "O60": [0.13, 5.08, 4.43], "O61": [7.0, 8.8, 5.87], "O62": [0.42, 2.4, 4.34], "O63": [8.83, 2.14, 5.75], "O64": [1.35, 4.74, 10.56], "O65": [10.68, 10.97, 4.02], "O66": [6.36, 8.0, 1.96], "O67": [7.37, 2.75, 7.96], "O68": [8.59, 9.35, 1.06], "O69": [3.64, 8.67, 2.54], "O70": [2.53, 3.62, 7.25], "O71": [4.54, 1.8, 2.78], "O72": [8.55, 0.98, 1.52], "O73": [10.65, 4.05, 6.44], "O74": [2.51, 5.83, 5.66], "O75": [3.22, 0.0, 0.67], "O76": [6.55, 5.36, 8.98], "O77": [4.63, 5.95, 2.85], "O78": [8.79, 7.82, 4.11], "O79": [1.26, 8.44, 8.75], "O80": [4.18, 0.38, 8.78], "O81": [0.54, 10.55, 1.32], "O82": [3.32, 10.74, 6.54], "O83": [2.19, -0.24, 3.37], "O84": [8.21, 5.38, 3.88], "O85": [5.37, 4.34, 5.25], "O86": [2.31, 6.24, 1.68], "O87": [6.34, 3.89, 2.11], "O88": [6.27, 7.04, 4.18], "O89": [4.9, 2.24, 6.76], "O90": [5.87, 8.63, 8.04], "O91": [10.81, 4.87, 1.8], "O92": [6.27, 1.91, 0.17], "O93": [0.72, 1.14, 7.0], "O94": [8.09, 4.01, 0.23], "O95": [6.27, 10.57, 2.16], "O96": [10.72, 7.36, 6.23], "O97": [2.37, 8.43, 0.4], "O98": [3.75, 7.97, 5.53], "O99": [9.25, 10.14, 6.7], "O100": [8.51, 7.34, 7.49], "O101": [0.61, 8.02, 3.7], "O102": [9.55, 9.42, 9.36], "O103": [4.92, 3.32, 8.99], "O104": [7.22, 8.08, 9.89], "O105": [3.35, 6.57, 10.04], "O106": [1.63, 10.9, 9.43], "O107": [9.58, 1.03, 8.72], "Cl108": [3.57, 8.38, 7.98]}}, "gap_in_hse06_ev": 5.43, "gap_in_r2scan_ev": 4.33, "levels": [{"charges": "+1/0", "above_valence_edge_in_hse06_ev": 3.76, "below_conduction_edge_in_hse06_ev": 1.67, "above_valence_edge_in_r2scan_ev": 2.99, "notes_on_hse06": ["Here a carrier lies mainly on the film's atoms beyond the defect's first neighbours at charge 0, in a trap that the film has anyway or that the defect made."]}, {"charges": "0/−1", "above_valence_edge_in_hse06_ev": 3.69, "below_conduction_edge_in_hse06_ev": 1.74, "above_valence_edge_in_r2scan_ev": 2.95, "notes_on_hse06": ["Here a carrier lies mainly on the film's atoms beyond the defect's first neighbours at charge 0 and −1, in a trap that the film has anyway or that the defect made."]}, {"charges": "+1/−1", "above_valence_edge_in_hse06_ev": 3.73, "below_conduction_edge_in_hse06_ev": 1.7, "above_valence_edge_in_r2scan_ev": 2.97, "notes_on_hse06": ["Here a carrier lies mainly on the film's atoms beyond the defect's first neighbours at charge −1, in a trap that the film has anyway or that the defect made."]}], "states_in_hse06": [{"charge": "+1", "unpaired_electrons": 0, "lowest_of_the_charges_tried_at_fermi_levels": "below 3.73 eV", "formation_energy_in_hse06_ev": 0.84, "formation_energy_in_r2scan_ev": 1.67, "correction_included_in_hse06_ev": 0.2, "bonds_of_the_added_Cl": "Hf at 2.46, Hf at 2.52, Hf at 2.78, Hf at 3.01 Å", "other_minima": [{"uncorrected_energy_over_this_in_hse06_ev": 0.34, "unpaired_electrons": 0}], "unpaired_electrons_tried_in_either_method": [0], "starts": {"HSE06": 2, "r²SCAN": 7}, "largest_force_ev_per_angstrom": 0.038, "relaxed_positions_of_atoms_that_moved_over_0.15_angstrom": {"Hf1": [1.77, 3.96, 5.3], "Hf5": [6.99, 5.85, 2.2], "Hf6": [5.95, 1.48, 8.58], "Hf7": [8.65, 11.66, 10.62], "Hf9": [9.49, 3.96, 4.67], "Hf11": [5.27, 4.37, 7.29], "Hf14": [9.97, 9.33, 4.96], "Hf15": [5.31, 6.88, 9.22], "Hf16": [3.42, 10.05, 10.15], "Hf18": [6.74, 9.16, 0.57], "Hf19": [2.31, 4.12, 1.75], "Hf21": [9.77, 4.42, 0.09], "Hf24": [7.58, 9.09, 7.94], "Hf25": [6.96, 1.92, 2.5], "Hf26": [0.16, 10.05, 8.31], "Hf27": [4.59, 6.28, 4.79], "Hf29": [1.79, 7.29, 6.43], "Hf30": [1.16, 1.23, -0.07], "Hf31": [9.3, 8.23, 10.51], "Hf32": [9.85, 2.57, 7.58], "Hf36": [7.63, 0.87, 5.8], "O37": [6.01, 6.13, 6.43], "O39": [8.19, 10.51, 4.39], "O41": [1.36, 6.06, 8.14], "O43": [8.63, 4.97, 6.31], "O45": [1.43, 2.27, 1.67], "O47": [9.63, 4.13, 8.78], "O49": [3.0, 3.77, 3.61], "O50": [10.0, 2.36, 0.34], "O51": [2.0, 2.52, 9.23], "O55": [4.06, 5.74, 8.0], "O56": [8.67, 6.85, 1.48], "O57": [6.56, 1.97, 4.5], "O58": [6.45, 10.81, 7.19], "O59": [6.82, 10.75, 9.84], "O60": [0.28, 5.06, 4.35], "O63": [9.07, 2.24, 5.75], "O67": [7.83, 1.86, 7.88], "O68": [8.66, 9.57, 0.89], "O70": [2.93, 3.72, 7.18], "O71": [4.73, 1.71, 2.79], "O72": [8.52, 0.92, 1.69], "O73": [10.9, 4.06, 6.52], "O74": [2.59, 5.82, 5.39], "O75": [3.13, 0.23, 0.75], "O76": [6.37, 5.14, 8.93], "O79": [0.33, 8.35, 9.35], "O80": [4.14, 0.52, 8.73], "O84": [8.42, 5.46, 3.73], "O85": [5.04, 4.35, 5.2], "O87": [6.27, 3.75, 2.11], "O88": [6.41, 7.01, 4.15], "O90": [5.64, 8.47, 8.01], "O92": [6.93, 2.02, -0.19], "O94": [7.91, 4.58, 0.56], "O96": [10.56, 7.28, 6.08], "O102": [9.07, 9.91, 9.2], "O103": [4.81, 3.2, 9.03], "O104": [7.34, 8.01, 9.83], "O106": [1.75, 10.76, 9.42], "O107": [10.1, 1.18, 9.1], "Cl108": [2.97, 8.49, 8.22]}}, {"charge": "0", "unpaired_electrons": 1, "carriers": "some trapped elsewhere in the film", "formation_energy_in_hse06_ev": 4.6, "formation_energy_in_r2scan_ev": 4.66, "bonds_of_the_added_Cl": "Hf at 2.46, Hf at 2.55, Hf at 2.81, Hf at 3.01 Å", "atoms_with_most_spin": [{"atom": "Hf18", "spin": 0.22, "from_the_added_atom_angstrom": 4.7, "bonds": "O at 1.99, O at 2.04, O at 2.05, O at 2.06, O at 2.11, O at 2.20 Å"}, {"atom": "Hf16", "spin": 0.22, "from_the_added_atom_angstrom": 2.5, "bonds": "O at 1.99, O at 2.01, O at 2.04, O at 2.05, O at 2.08, Cl at 2.55 Å"}, {"atom": "Hf35", "spin": 0.17, "from_the_added_atom_angstrom": 5.7, "bonds": "O at 2.00, O at 2.06, O at 2.10, O at 2.11, O at 2.14, O at 2.15 Å"}], "other_minima": [{"uncorrected_energy_over_this_in_hse06_ev": 1.28, "unpaired_electrons": 1}], "unpaired_electrons_tried_in_either_method": [1], "starts": {"HSE06": 3, "r²SCAN": 15}, "largest_force_ev_per_angstrom": 0.012, "relaxed_positions_of_atoms_that_moved_over_0.15_angstrom": {"Hf1": [1.78, 3.96, 5.32], "Hf5": [6.98, 5.86, 2.21], "Hf6": [5.96, 1.48, 8.59], "Hf7": [8.69, 11.62, 10.66], "Hf9": [9.5, 3.97, 4.68], "Hf11": [5.24, 4.36, 7.29], "Hf15": [5.33, 6.88, 9.22], "Hf16": [3.48, 10.06, 10.25], "Hf18": [6.6, 9.28, 0.58], "Hf19": [2.29, 4.12, 1.76], "Hf21": [9.77, 4.41, 0.1], "Hf22": [1.57, 9.14, 2.26], "Hf24": [7.59, 9.12, 7.98], "Hf25": [6.97, 1.9, 2.52], "Hf26": [0.21, 10.05, 8.34], "Hf27": [4.6, 6.28, 4.8], "Hf29": [1.84, 7.28, 6.51], "Hf30": [1.16, 1.22, -0.06], "Hf31": [9.25, 8.23, 10.57], "Hf32": [9.87, 2.58, 7.58], "Hf35": [4.32, 10.67, 2.65], "Hf36": [7.67, 0.87, 5.82], "O37": [6.02, 6.09, 6.42], "O39": [8.26, 10.5, 4.43], "O43": [8.66, 5.0, 6.32], "O44": [4.81, 8.52, 10.51], "O45": [1.39, 2.29, 1.69], "O47": [9.64, 4.14, 8.78], "O49": [2.99, 3.76, 3.62], "O50": [9.99, 2.36, 0.34], "O51": [1.97, 2.54, 9.24], "O53": [9.93, 6.41, 9.8], "O55": [4.05, 5.75, 8.0], "O56": [8.67, 6.85, 1.52], "O57": [6.55, 1.94, 4.52], "O58": [6.46, 10.81, 7.18], "O59": [6.9, 10.73, 9.75], "O60": [0.29, 5.07, 4.36], "O63": [9.09, 2.25, 5.76], "O67": [7.83, 1.89, 7.85], "O68": [8.58, 9.57, 0.92], "O70": [2.94, 3.72, 7.21], "O71": [4.73, 1.7, 2.77], "O72": [8.53, 0.93, 1.72], "O73": [10.92, 4.06, 6.53], "O74": [2.6, 5.82, 5.41], "O75": [2.88, 0.24, 0.83], "O76": [6.36, 5.11, 8.93], "O79": [0.35, 8.33, 9.35], "O80": [4.15, 0.53, 8.78], "O81": [0.45, 10.66, 1.4], "O84": [8.41, 5.46, 3.74], "O85": [5.0, 4.32, 5.21], "O87": [6.28, 3.74, 2.12], "O88": [6.42, 7.02, 4.15], "O90": [5.67, 8.45, 7.98], "O92": [6.93, 1.99, -0.19], "O94": [7.91, 4.59, 0.56], "O95": [6.43, 10.55, 2.26], "O96": [10.61, 7.29, 6.12], "O102": [9.13, 9.9, 9.25], "O103": [4.8, 3.2, 9.05], "O105": [3.32, 6.45, 10.15], "O106": [1.8, 10.78, 9.42], "O107": [10.11, 1.17, 9.1], "Cl108": [3.0, 8.54, 8.27]}}, {"charge": "−1", "unpaired_electrons": 0, "carriers": "some trapped elsewhere in the film", "lowest_of_the_charges_tried_at_fermi_levels": "above 3.73 eV", "formation_energy_in_hse06_ev": 8.29, "formation_energy_in_r2scan_ev": 7.61, "correction_included_in_hse06_ev": 0.0, "bonds_of_the_added_Cl": "Hf at 2.48, Hf at 2.53, Hf at 2.60, Hf at 2.86 Å", "trapped_pairs": [{"what": "a pair of electrons", "mainly_on": [{"atom": "Hf18", "share": 0.22, "from_the_added_atom_angstrom": 4.4, "bonds": "O at 1.99, O at 2.05, O at 2.10, O at 2.10, O at 2.13, O at 2.31 Å"}, {"atom": "Hf16", "share": 0.21, "from_the_added_atom_angstrom": 2.5, "bonds": "O at 2.00, O at 2.04, O at 2.06, O at 2.06, O at 2.09, Cl at 2.53 Å"}, {"atom": "Hf35", "share": 0.2, "from_the_added_atom_angstrom": 5.6, "bonds": "O at 2.01, O at 2.12, O at 2.13, O at 2.15, O at 2.15, O at 2.19 Å"}]}], "other_minima": [{"uncorrected_energy_over_this_in_hse06_ev": 0.12, "unpaired_electrons": 0}, {"uncorrected_energy_over_this_in_hse06_ev": 0.99, "unpaired_electrons": 2}], "unpaired_electrons_tried_in_either_method": [0, 2], "starts": {"HSE06": 3, "r²SCAN": 22}, "largest_force_ev_per_angstrom": 0.042, "relaxed_positions_of_atoms_that_moved_over_0.15_angstrom": {"Hf5": [6.86, 5.84, 2.31], "Hf7": [8.89, 11.42, 10.8], "Hf9": [9.49, 3.96, 4.68], "Hf11": [5.23, 4.32, 7.3], "Hf15": [5.31, 6.9, 9.22], "Hf16": [3.51, 10.08, 10.31], "Hf18": [6.48, 9.39, 0.61], "Hf19": [2.26, 4.13, 1.74], "Hf20": [4.93, 9.46, 6.37], "Hf21": [9.78, 4.37, 0.07], "Hf22": [1.55, 9.19, 2.17], "Hf25": [6.94, 1.9, 2.43], "Hf26": [0.29, 10.02, 8.28], "Hf27": [4.54, 6.28, 4.84], "Hf29": [1.85, 7.33, 6.72], "Hf30": [1.14, 1.22, -0.1], "Hf31": [9.0, 8.04, 10.78], "Hf32": [9.84, 2.55, 7.57], "Hf33": [4.52, 2.53, 4.54], "Hf35": [4.33, 10.67, 2.57], "Hf36": [7.63, 0.89, 5.81], "O37": [6.01, 6.05, 6.39], "O39": [8.29, 10.47, 4.48], "O43": [8.67, 4.99, 6.34], "O44": [4.79, 8.51, 10.51], "O45": [1.37, 2.29, 1.66], "O47": [9.68, 4.14, 8.76], "O49": [2.97, 3.78, 3.61], "O50": [9.96, 2.35, 0.33], "O51": [1.99, 2.53, 9.24], "O55": [4.05, 5.74, 7.99], "O56": [8.61, 6.77, 1.67], "O57": [6.53, 1.9, 4.46], "O58": [6.5, 10.79, 7.23], "O59": [7.16, 10.7, 9.71], "O60": [0.28, 5.08, 4.36], "O63": [9.1, 2.21, 5.72], "O67": [7.77, 2.01, 7.77], "O68": [8.52, 9.49, 1.07], "O70": [2.97, 3.69, 7.22], "O71": [4.69, 1.72, 2.71], "O72": [8.56, 0.91, 1.8], "O73": [10.91, 4.02, 6.5], "O74": [2.57, 5.85, 5.5], "O75": [2.67, 0.16, 0.89], "O76": [6.34, 5.13, 8.94], "O79": [0.78, 8.14, 8.69], "O81": [0.28, 10.64, 1.27], "O85": [4.95, 4.3, 5.21], "O89": [5.05, 2.2, 6.77], "O90": [5.82, 8.38, 7.94], "O92": [6.83, 1.94, -0.03], "O94": [7.92, 4.57, 0.5], "O95": [6.47, 10.6, 2.32], "O96": [10.68, 7.26, 6.1], "O99": [9.25, 10.24, 6.86], "O101": [0.6, 8.17, 3.68], "O102": [9.42, 9.59, 9.4], "O103": [4.84, 3.18, 9.06], "O105": [3.28, 6.47, 10.12], "O106": [1.81, 10.81, 9.38], "O107": [10.05, 1.13, 9.06], "Cl108": [3.29, 8.66, 8.22]}}]}